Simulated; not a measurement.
{"formula": "NbV6W5", "space_group": "Immm", "property": "orbital make-up of the electronic states", "method": {"name": "r²SCAN, with Löwdin's projections of the states", "program": "our DFT code", "known_error": "In our tests on 61 crystals, our DFT code and VASP agreed within 0.05 eV on a centre and 1 point on a share nine times in ten, but another choice of orbitals often changes a share by 10 to 60% of itself, and typically moves a centre by 0.1 eV, or by 0.3 for an early metal's d and 0.7 for a metal's p."}, "notes": ["Our DFT code projects the states on free atoms' orbitals, made orthogonal by Löwdin's method, and our own script averages over energy, so counts and shares are approximate.", "A shell's centre is the mean energy of the middle 80% of its filled states, over all its element's atoms, and its marks are the means around their 10% and 90% points. Its count includes its share of the bonds, so a formally empty shell has one too.", "Energies are from the Fermi level, and states are counted down to −17 eV. A shell may have gaps between its marks, so its centre is a mean and needn't be a level. Weight in a distant band can pull a mark far out, and the centre too.", "Densities of states are of both spins, and are converged to about 5%, except beside narrow peaks and in dips. Those at the Fermi level are averaged over about 0.1 eV, so beside a steep edge they take in its tail.", "The rest of the states lies in shells that aren't named, such as most elements' outer s, or in no orbital, as between the atoms. Most metals' empty p shells aren't projected on, so their neighbours' counts and shares take in part of that weight.", "These states are calculated without spin–orbit coupling, which would split W 5d."], "structure": {"cell": {"a": 4.352, "b": 6.159, "c": 13.076}, "sites": [["Nb", "2a", 0, 0, 0], ["V", "4h", 0, 0.2462, 0.5], ["V", "8l", 0, 0.2518, 0.1683], ["W", "2d", 0.5, 0, 0.5], ["W", "4i", 0, 0, 0.3332], ["W", "4j", 0.5, 0, 0.1672]], "relaxed_in": "r²SCAN", "starting_structure": "a calculated one from the Alexandria database"}, "values": {"filled_shells": {"Nb 4d": {"electrons_per_atom": 4.4, "centre_eV": -1.94, "lower_mark_eV": -3.9, "upper_mark_eV": -0.4}, "V 3d": {"electrons_per_atom": 3.9, "centre_eV": -1.54, "lower_mark_eV": -3.6, "upper_mark_eV": -0.3}, "W 5d": {"electrons_per_atom": 5.0, "centre_eV": -2.15, "lower_mark_eV": -3.9, "upper_mark_eV": -0.5}}, "states_at_the_fermi_level_per_eV_per_atom": 1.0, "mean_states_per_eV_per_atom_in_ranges_from_the_fermi_level": {"−1.5 to 0 eV": 1.41, "−0.3 to 0 eV": 1.21, "0 to 0.3 eV": 0.72, "0 to 1.5 eV": 0.52}, "shares_at_the_fermi_level_percent": {"V 3d": 51, "W 5d": 27, "Nb 4d": 8, "the rest": 14}, "states_at_the_fermi_level_per_eV_per_atom_of_its_element": {"Nb 4d": 0.99, "V 3d": 1.02, "W 5d": 0.64}}, "ground_state": {"method": "r²SCAN", "program": "our DFT code", "energy_above_hull_meV_per_atom": 38, "magnetic_order": "none"}, "notes_on_the_results": {"notes": ["Within 1.5 eV of the Fermi level the density of states, per eV and atom and averaged over about 0.1 eV, is highest (1.80) at −0.45 eV. It stays above half of that from −2.23 to +0.08 eV, which reaches beyond those 1.5 eV. Within 1.5 eV of the Fermi level it is lowest (0.40) at +0.75 eV."]}, "run_times": {"this_property": ["Our DFT code, r²SCAN single point with density of states (12 atoms, 9×9×9 k-mesh, 16×16×16 k-mesh for the density of states): 51 s on 16 vCPUs (AMD EPYC)."]}}